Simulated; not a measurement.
{"formula": "Ba2CeYO5", "space_group": "Cmc2_1", "property": "magnetic ground state among collinear orders", "method": {"name": "r²SCAN+U (U = 1 eV on Ce)", "program": "dft", "known_error": "On oxides and halides of Ce and uranium we have tested it on only two measured magnets, which are too few to give its error."}, "notes": ["The moments are spins alone, and a site's is that within a sphere whose radius is about 0.4 of its atom's shortest bond.", "The electrons with a U may settle in several states, and this is the lowest that a search found in this cell. The moment on Ce is the spin alone, without the orbital moment, which opposes the spin and is usually larger.", "In our tests on UO₂, CeO₂ and CeF₃, the gap in r²SCAN+U was about 1 to 3 eV too narrow (against the measured gaps in Chen and Kaltsoyannis, J. Phys. Chem. C 126, 11426, 2022; Lukens et al., Chemical Science, 2023; and Itoh et al., Journal of Luminescence, 2009)."], "caution": "Some of these results are doubtful; see the notes after them.", "values": {"magnetic_order": "antiferromagnetic", "kind_of_order_is_decided_in_this_method": true, "net_moment_μB_per_formula_unit": 0.0, "site_moments_μB": {"Ce": [0.8, -0.8]}, "list_of_orders": [{"order": "the ground state's order (spins opposed in all of the Ce–Ce pairs at 3.68 Å, none at 5.82 Å and half at 7.77 Å)", "energy_meV_per_magnetic_atom": -9.2}, {"order": "spins opposed in all of the Ce–Ce pairs at 3.68 Å, half at 5.82 Å and half at 7.77 Å", "energy_meV_per_magnetic_atom": -9.2}, {"order": "spins opposed in all of the Ce–Ce pairs at 3.68 Å, all at 5.82 Å and half at 7.77 Å", "energy_meV_per_magnetic_atom": -9.1}, {"order": "spins opposed in half of the Ce–Ce pairs at 3.68 Å, none at 5.82 Å and 3/4 at 7.77 Å", "energy_meV_per_magnetic_atom": -4.8}, {"order": "parallel spins", "energy_meV_per_magnetic_atom": 0}]}, "structure": {"cell": {"a": 3.678, "b": 15.106, "c": 11.536}, "sites": [["Ba", "4a", 0, 0.1132, 0], ["Ba", "4a", 0, 0.1374, 0.4199], ["Ce", "4a", 0, 0.4744, 0.2312], ["Y", "4a", 0, 0.2252, 0.6906], ["O", "4a", 0, 0.0756, 0.6441], ["O", "4a", 0, 0.2746, 0.0604], ["O", "4a", 0, 0.3107, 0.3098], ["O", "4a", 0, 0.3719, 0.6963], ["O", "4a", 0, 0.4965, 0.9211]], "relaxed_in": "r²SCAN+U (U = 1 eV on Ce)", "starting_structure": "a calculated one from the Alexandria database"}, "ground_state": {"method": "r²SCAN+U", "program": "dft", "energy_above_hull_meV_per_atom": 96}, "notes_on_the_results": {"notes": ["By their coarse meshes of k-points, the list's energies can be several meV off.", "Spins are opposed in all of the Ce–Ce pairs at 3.68 Å. The spins form alternating (110) layers, 3.6 Å apart.", "This is the lowest state found from 12 collinear starts. The list's distances and energies, per Ce, are from rougher runs with fewer k-points, on the structure relaxed from parallel spins. With the full k-points, and relaxed only where that promised a gain, this state lies 9.2 meV per Ce below parallel spins. Relaxing this order promised next to no gain, so its structure is the one to which the parallel start relaxed. The list leaves out further states, from −4.7 up."]}}